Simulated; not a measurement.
{"formula": "Zr4InAlN2", "space_group": "P-6m2", "property": "electric field gradients and quadrupole couplings", "method": {"name": "r²SCAN", "program": "dft", "known_error": "In our tests on 74 crystals, 83 quadrupole couplings of various elements lay typically 10% from the measured ones, and within 25% four times in five, though small ones can be far off."}, "notes": ["The gradients are for atoms at rest. Vzz is the tensor's principal value of largest size. A coupling is the size of eQVzz/h, for the isotope's tabulated quadrupole moment Q (Stone, IAEA, INDC(NDS)-0833, 2021). A site's number counts its element's sites in the structure's order.", "Spin–orbit coupling is left out, which can move the gradients at and beside In. In our tests it moved some heavy elements' by next to nothing, and Bi's in Bi₂Se₃ by over half.", "At Zr1, Zr2, In and N, a coarser mesh of k-points may change the gradient by up to a quarter, or by 0.04 × 10²¹ V/m² where it is small."], "values": {"sites": {"Zr1": {"Vzz_1e21_V_per_m2": 2.89, "asymmetry": 0.0, "isotope": "91Zr", "quadrupole_coupling_size_MHz": 12.3, "highest_NQR_line_MHz": 3.69}, "Zr2": {"Vzz_1e21_V_per_m2": 3.3, "asymmetry": 0.0, "isotope": "91Zr", "quadrupole_coupling_size_MHz": 14.0, "highest_NQR_line_MHz": 4.21}, "In": {"Vzz_1e21_V_per_m2": -24.0, "asymmetry": 0.0, "isotope": "115In", "quadrupole_coupling_size_MHz": 448, "highest_NQR_line_MHz": 74.7}, "Al": {"Vzz_1e21_V_per_m2": -4.92, "asymmetry": 0.0, "Vzz_axis": "along c", "isotope": "27Al", "quadrupole_coupling_size_MHz": 17.5, "highest_NQR_line_MHz": 5.24}, "N": {"Vzz_1e21_V_per_m2": -0.15, "asymmetry": 0.0, "isotope": "14N", "quadrupole_coupling_size_MHz": 0.076, "highest_NQR_line_MHz": 0.057}}}, "structure": {"cell": {"a": 3.27, "c": 14.639}, "sites": [["Zr", "2g", 0, 0, 0.3424], ["Zr", "2h", "1/3", "2/3", 0.1698], ["In", "1a", 0, 0, 0], ["Al", "1d", "1/3", "2/3", 0.5], ["N", "2i", "2/3", "1/3", 0.2553]], "relaxed_in": "r²SCAN", "starting_structure": "a calculated one from the Open Quantum Materials Database"}, "ground_state": {"method": "r²SCAN", "program": "dft", "energy_above_hull_meV_per_atom": 31, "magnetic_order": "none"}, "notes_on_the_results": {"notes": ["By Löwdin's projections, Al's p orbital along the axis of Vzz holds 1.03 electrons, and the two across it 0.66 each on average. These counts move charge from anions to cations, so they compare only between sites with like neighbours, and to about 0.03 electron. In our tests such counts followed large changes of a gradient, but not always those of about 10%."]}, "run_times": {"this_property": ["r²SCAN single point with electric field gradients (8 atoms, 3,750 k-points): 18 s on 16 vCPUs (AMD EPYC).", "r²SCAN single point with electric field gradients (8 atoms, 1,805 k-points): 25 s on 4 vCPUs (AMD EPYC).", "r²SCAN single point (8 atoms, 900 k-points): 22 s on 4 vCPUs (AMD EPYC).", "Together these used 7.9 vCPU-minutes."]}}